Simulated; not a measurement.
{"formula": "CsTl2ZnF5", "space_group": "I4/mcm", "property": "electric field gradients and quadrupole couplings", "method": {"name": "r²SCAN", "program": "dft", "known_error": "In our tests on 74 crystals, 83 quadrupole couplings of various elements lay typically 10% from the measured ones, and within 25% four times in five, though small ones can be far off."}, "notes": ["The gradients are for atoms at rest. Vzz is the tensor's principal value of largest size. A coupling is the size of eQVzz/h, for the isotope's tabulated quadrupole moment Q (Stone, IAEA, INDC(NDS)-0833, 2021). A site's number counts its element's sites in the structure's order.", "Spin–orbit coupling is left out, which can move the gradients at and beside Tl. In our tests it moved some heavy elements' by next to nothing, and Bi's in Bi₂Se₃ by over half.", "We haven't compared a gradient at Tl with measurement, so the known error doesn't cover it.", "The remaining notes are on the crystal's structure and ground state.", "Without spin–orbit coupling, the gap in r²SCAN of a halide of Tl or Pb is typically about 10% too narrow."], "structure": {"cell": {"a": 7.532, "c": 12.436}, "sites": [["Cs", "4a", 0, 0, 0.25], ["Tl", "8h", 0.1869, 0.6869, 0], ["Zn", "4b", 0, 0.5, 0.25], ["F", "4c", 0, 0, 0], ["F", "16l", 0.1412, 0.6412, 0.3434]], "relaxed_in": "r²SCAN", "starting_structure": "a calculated one from the Alexandria database"}, "values": {"sites": {"Cs": {"Vzz_1e21_V_per_m2": -2.46, "asymmetry": 0.0, "isotope": "133Cs", "quadrupole_coupling_size_MHz": 0.204, "highest_NQR_line_MHz": 0.044}, "Tl": {"Vzz_1e21_V_per_m2": -8.12, "asymmetry": 0.55}, "Zn": {"Vzz_1e21_V_per_m2": -1.76, "asymmetry": 0.0, "Vzz_axis": "along c", "isotope": "67Zn", "quadrupole_coupling_size_MHz": 5.2, "highest_NQR_line_MHz": 1.56}, "F1": {"Vzz_1e21_V_per_m2": -2.47, "asymmetry": 0.0}, "F2": {"Vzz_1e21_V_per_m2": 8.49, "asymmetry": 0.03}}}, "ground_state": {"method": "r²SCAN", "program": "dft", "energy_above_hull_meV_per_atom": 43, "magnetic_order": "none"}, "run_times": {"this_property": ["r²SCAN single point with electric field gradients (18 atoms, 5×5×5 k-mesh): 15 s on 4 vCPUs (Intel Xeon)."]}}